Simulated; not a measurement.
{"formula": "NaTlIn2Br8", "space_group": "R32", "property": "band gap", "method": {"name": "HSE06, without phonons or spin–orbit coupling, but for the values that name the coupling", "program": "dft"}, "notes": ["HSE06's band edges were sought on its k-mesh, at points where the ground state's bands lie at or near their edges, and where its own levels pointed to a narrower gap. So a place that symmetry doesn't fix is usually taken from those bands, and is only rough.", "The change that spin–orbit coupling makes to the gap is from HSE06 made self-consistent with it.", "In our tests on five halides of Tl or Pb, HSE06's gap with the coupling was 0.4 to 1.0 eV narrower than the measured one.", "Coordinates of k are in the reciprocal axes of the conventional cell."], "structure": {"cell": {"a": 6.791, "c": 30.39}, "sites": [["Na", "3a", 0, 0, 0], ["Tl", "3b", 0, 0, 0.5], ["In", "6c", 0, 0, 0.2451], ["Br", "6c", 0, 0, 0.1625], ["Br", "18f", 0.0101, 0.3132, 0.6031]], "relaxed_in": "r²SCAN+rVV10", "starting_structure": "a calculated one from the Alexandria database"}, "values": {"band_gap_eV": 4.09, "gap_type": "indirect", "valence_top_at": "near k = (0, 0, 0.75)", "conduction_bottom_at": "Γ", "least_direct_gap_eV": 4.13, "least_direct_gap_at": "near k = (0, 0, 0.3)", "band_gap_with_spin_orbit_eV": 3.94, "least_direct_gap_with_spin_orbit_eV": 3.98}, "ground_state": {"method": "r²SCAN+rVV10", "program": "dft", "energy_above_hull_meV_per_atom": 62, "band_gap_eV": 3.37, "band_gap_with_spin_orbit_eV": 3.25, "magnetic_order": "none"}, "notes_on_the_results": {"notes": ["At their nearest, the two edges' k-points lie 0.16 Å⁻¹ apart."], "on_the_method": {"known_error": "In our tests on ten ionic halides to which it gave 4 to 6 eV, HSE06 was 1.1 to 2.6 eV narrower than the measured band gap."}}, "run_times": {"this_property": ["HSE06 single point with band energies, 2 runs (12 atoms, 16 k-points): 34 s (bands at 3 k-points) and 60 s (bands at 5 k-points) on 16 vCPUs (Intel Xeon).", "HSE06+SOC single point with band energies (12 atoms, 16 k-points, bands at 3 k-points): 3.5 min on 16 vCPUs (Intel Xeon).", "Together these used 81 vCPU-minutes."]}}